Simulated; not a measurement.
{"series": "Loss of SMe2 from MH3(SMe2) as a neutral molecule, in the gas", "what_changes": "the central atom, M", "about": "These values are gathered from the members' own records, and the series may have further members that aren't given here. A pair of members is compared in the methods that have both. The methods disagree on it if two put it in opposite orders, each by more than any stated margin, and it's otherwise too close to tell if one is within that margin. Signs are counted likewise. A percentage is null where the mean size is within the margin. Agreement between methods doesn't show that they're right.", "quantities": [{"quantity": "the reaction's enthalpy at 298 K, in kJ/mol", "methods_and_checks": ["Single points, in Gaussian bases, on PBE0-D3(BJ) structures, with shared vibrational and spin–orbit terms. CCSD(T) is in a triple-zeta basis, with MP2's correction to quadruple zeta. A member may never have been made. The check that follows covers only the members that are marked as within it. On 25 measured binding enthalpies of neutral ligands (mostly CO on transition metals, and amines and ethers on group 13), ωB97M-V is off by a mean of 13 kJ/mol (12%), and misses the marks that were set beforehand."], "members": [{"member": "BH3(SMe2)", "note": "It's within the check.", "ωB97M-V": 107.7, "PBE0-D3(BJ)": 126.2, "r²SCAN-D4": 124.8, "ωB97M(2)": 108.0, "CCSD(T)": 103.0}, {"member": "AlH3(SMe2)", "note": "It's within the check.", "ωB97M-V": 88.1, "PBE0-D3(BJ)": 97.1, "r²SCAN-D4": 98.0, "ωB97M(2)": 87.0, "CCSD(T)": 86.9}, {"member": "GaH3(SMe2)", "note": "It's within the check.", "ωB97M-V": 71.2, "PBE0-D3(BJ)": 78.7, "r²SCAN-D4": 82.6, "ωB97M(2)": 74.5, "CCSD(T)": 74.3}, {"member": "InH3(SMe2)", "note": "It's within the check.", "ωB97M-V": 64.2, "PBE0-D3(BJ)": 67.8, "r²SCAN-D4": 70.3, "ωB97M(2)": 66.4, "CCSD(T)": 64.9}], "agreement": {"margin": 4.0, "all methods": {"on_each_member's_sign": {"agree": 4, "disagree": 0}, "on_each_pair's_order": {"agree": 6, "disagree": 0}}, "PBE0-D3(BJ) against ωB97M-V": {"on_each_member's_sign": {"agree": 4, "disagree": 0}, "on_each_pair's_order": {"agree": 6, "disagree": 0}, "mean_difference": 9.65, "mean_absolute_difference_as_percent_of_the_mean_size": 11.7, "mean_absolute_difference_in_changes_between_members_as_percent_of_their_mean_size": 31.3}, "r²SCAN-D4 against ωB97M-V": {"on_each_member's_sign": {"agree": 4, "disagree": 0}, "on_each_pair's_order": {"agree": 6, "disagree": 0}, "mean_difference": 11.1, "mean_absolute_difference_as_percent_of_the_mean_size": 13.4, "mean_absolute_difference_in_changes_between_members_as_percent_of_their_mean_size": 23.4}, "ωB97M(2) against ωB97M-V": {"on_each_member's_sign": {"agree": 4, "disagree": 0}, "on_each_pair's_order": {"agree": 6, "disagree": 0}, "mean_difference": 1.18, "mean_absolute_difference_as_percent_of_the_mean_size": 2.1, "mean_absolute_difference_in_changes_between_members_as_percent_of_their_mean_size": 10.2}, "CCSD(T) against ωB97M-V": {"on_each_member's_sign": {"agree": 4, "disagree": 0}, "on_each_pair's_order": {"agree": 6, "disagree": 0}, "mean_difference": -0.525, "mean_absolute_difference_as_percent_of_the_mean_size": 2.9, "mean_absolute_difference_in_changes_between_members_as_percent_of_their_mean_size": 17.2}}}, {"quantity": "the length of the bond that breaks, in Å", "methods_and_checks": ["Relaxed in PBE0-D3(BJ), in the DFT code. On 33 measured gas-phase bond lengths, PBE0-D3(BJ) is off by a mean of 0.009 Å (0.5%), and passes the marks that were set beforehand."], "members": [{"member": "BH3(SMe2)", "PBE0-D3(BJ)": 1.924}, {"member": "AlH3(SMe2)", "PBE0-D3(BJ)": 2.438}, {"member": "GaH3(SMe2)", "PBE0-D3(BJ)": 2.481}, {"member": "InH3(SMe2)", "PBE0-D3(BJ)": 2.721}]}]}